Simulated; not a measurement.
{"material": "amorphous Si₄₂Al₃₉B₁₉ oxide", "family": "silicate glasses and oxynitrides", "design": {"base": "Si", "second": "Al", "second_percent": 39, "third": "B", "third_percent": 19, "fourth": null, "fourth_percent": 0, "nitrogen": 0}, "nominal_atomic_percent": {"Al": 14.39, "B": 7.01, "O": 63.1, "Si": 15.5}, "method": "One cell of this glass, which learned potentials quenched from the melt and DFT then relaxed. One cell's values scatter about the glass's. Springs kept the hot anions from pairing. So fast a quench leaves more disorder than a real glass has, and the composition may really crystallise or unmix. VASP then calculated the cells in r²SCAN+rVV10 at one k-point, without spin. A cell counts as relaxed if no force is over 0.15 eV/Å. A learned potential proposes how the ions follow a strain or a field, and directions in which it slides are pinned. That can leave one cell's modulus a fifth too high. The moduli are Voigt's averages, an upper bound. Neighbours are counted within 1.32 times the cation's usual distance to its three nearest anions, and their means are over the cations. The mean bond length averages each kind of bond's median. The formation energy is from the elements' crystals and molecules, whose runs had their own cutoff and k-meshes, with no correction. The electrons' responses are plain r²SCAN's. The spectrum is of independent electrons on a finer mesh, with the empty bands raised by HSE06's shift. Tauc's line is fitted where α is 30,000 to 200,000 per cm, and no gap is given where it ends well below the cells' lowest transitions. The index is at 633 nm, from ε∞ in a finite field, with that spectrum's dispersion.", "check_against_measurements": {"summary": "Against measurements on dense films and bulk glasses of oxides and oxynitrides, this method's mean error, and its root-mean-square error in a change, were: density 1% low and 5% (45 cases); Young's modulus 18% low and 21% (29 cases); index 1% high and 3% (34 cases); dielectric constant κ 3% low and 37% (76 cases); Tauc gap 13% low and 23% (31 cases, and 1 with no value). Over amorphous materials of all sorts, they were 1% high and 2% for 50 bond lengths, and 1% high and 13% for 53 coordination numbers. No formation energy or thermal conductivity was compared.", "properties": {"density": {"bar": "met", "least_change_taken_as_resolved": "12%"}, "Young's modulus": {"bar": "missed, with an error in a change of 21% (23% among films), against a bar of 11% and 64% for predicting no change", "least_change_taken_as_resolved": "26%"}, "refractive index": {"bar": "missed, with an error in a change of 4.1% among films, against a bar of 3.5% and 19% for predicting no change", "least_change_taken_as_resolved": "7%"}, "dielectric constant κ": {"bar": "missed, with an error in a change of 37% (45% among films), against a bar of 15% and 90% for predicting no change", "least_change_taken_as_resolved": "57%"}, "Tauc gap": {"bar": "missed, with an error in a change of 23%, against a bar of 9% and 39% for predicting no change", "least_change_taken_as_resolved": "26%"}, "mean bond length": {"bar": "missed, with an error in a change of 2.7% among films, against a bar of 2% and 22% for predicting no change", "least_change_taken_as_resolved": "4%"}, "mean coordination number": {"bar": "missed, with an error in a change of 13% (15% among films), against a bar of 10% and 69% for predicting no change", "least_change_taken_as_resolved": "17%"}}}, "atoms_in_the_cell": {"Al": 14, "B": 8, "O": 63, "Si": 15}, "density_g_per_cm3": 2.399, "youngs_modulus_gpa": 69.833, "mean_coordination": 3.892, "mean_bond_length_angstrom": 1.643, "formation_energy_ev_per_atom": -2.916, "static_dielectric_constant": 4.835, "refractive_index": 1.525, "tauc_gap_ev": 6.801, "bulk_modulus_gpa": 52.02, "shear_modulus_gpa": 27.358, "electronic_dielectric_constant": 2.299, "hse06_gap_between_levels_at_gamma_ev": 6.211, "failures": [], "structure_from_the_learned_potential": {"cubic_cell_side_angstrom": 10.967, "positions_angstrom": {"Al": [[6.542, 10.377, 2.913], [4.751, 4.224, 7.142], [7.19, 3.829, 9.049], [9.899, 8.967, 3.521], [0.677, 5.736, 6.377], [9.185, 6.789, 5.741], [10.717, 6.829, 1.415], [9.765, 3.879, 0.031], [1.067, 4.575, 2.286], [1.027, 10.038, 5.127], [9.138, 9.579, 1.03], [3.684, 3.744, 1.59], [4.648, 6.629, 1.936], [1.646, 10.939, 7.994]], "B": [[5.344, 2.076, 2.347], [7.081, 5.971, 7.343], [6.588, 8.608, 0.767], [10.599, 9.903, 9.605], [0.646, 10.777, 1.548], [10.943, 1.851, 6.835], [2.751, 9.76, 0.514], [5.341, 5.074, 10.635]], "O": [[10.415, 10.326, 2.128], [5.04, 5.873, 3.45], [6.168, 1.102, 2.586], [7.217, 1.965, 8.311], [2.553, 6.026, 10.043], [5.057, 3.252, 3.011], [8.675, 4.251, 9.706], [5.042, 8.53, 8.528], [4.772, 2.561, 7.673], [9.606, 10.147, 10.481], [3.005, 6.885, 1.465], [3.296, 10.518, 8.134], [0.086, 2.854, 10.36], [0.884, 6.374, 2.818], [4.339, 9.091, 6.068], [8.931, 3.113, 1.385], [7.714, 6.057, 6.194], [5.231, 1.075, 9.826], [1.633, 9.851, 1.318], [4.46, 2.135, 1.164], [9.085, 7.842, 4.487], [5.712, 10.918, 7.484], [0.849, 1.12, 1.246], [5.837, 3.935, 10.143], [2.909, 4.413, 3.098], [4.705, 5.027, 0.913], [0.709, 7.53, 0.192], [8.138, 0.872, 5.865], [10.143, 5.213, 5.632], [3.808, 5.478, 7.841], [10.32, 10.523, 4.834], [5.762, 7.871, 1.497], [9.882, 1.495, 7.689], [4.445, 4.167, 5.455], [0.707, 10.713, 9.431], [0.09, 3.402, 3.066], [9.534, 8.049, 1.874], [7.146, 7.004, 8.24], [10.62, 7.224, 6.796], [1.174, 1.276, 6.951], [1.898, 7.477, 8.045], [7.307, 9.669, 1.383], [1.24, 5.002, 7.811], [5.417, 6.332, 10.1], [10.677, 2.708, 5.773], [1.782, 6.313, 5.216], [8.38, 3.384, 6.622], [6.881, 8.449, 10.41], [10.661, 5.128, 1.019], [8.717, 3.819, 4.038], [8.093, 10.206, 3.754], [1.014, 9.581, 6.857], [9.266, 1.486, 3.442], [2.956, 8.711, 10.653], [0.69, 8.583, 4.083], [2.636, 1.749, 10.297], [2.624, 10.46, 4.635], [2.013, 3.535, 1.023], [3.174, 8.009, 3.861], [6.419, 4.779, 7.697], [3.761, 10.688, 0.607], [10.494, 8.742, 8.846], [5.109, 9.787, 3.645]], "Si": [[1.309, 2.265, 0.176], [5.594, 1.353, 8.269], [6.074, 7.571, 9.302], [4.363, 4.524, 3.942], [2.276, 7.268, 0.09], [9.453, 3.763, 5.459], [1.712, 7.284, 3.949], [8.408, 1.847, 7.133], [3.843, 9.379, 4.529], [4.555, 9.725, 7.537], [9.511, 2.977, 2.854], [2.409, 5.933, 8.437], [8.943, 0.38, 4.524], [4.019, 1.12, 10.858], [0.525, 8.252, 7.701]]}}, "structure_relaxed_by_dft": {"cubic_cell_side_angstrom": 10.943, "positions_angstrom": {"Al": [[6.529, 10.367, 2.905], [4.726, 4.195, 7.139], [7.164, 3.809, 9.029], [9.879, 8.955, 3.514], [0.68, 5.722, 6.346], [9.167, 6.776, 5.722], [10.67, 6.813, 1.396], [9.75, 3.864, 0.003], [1.065, 4.573, 2.27], [1.019, 10.022, 5.123], [9.105, 9.576, 1.04], [3.673, 3.733, 1.599], [4.631, 6.625, 1.954], [1.662, 10.923, 7.985]], "B": [[5.339, 2.08, 2.344], [7.072, 5.939, 7.323], [6.563, 8.593, 0.768], [10.585, 9.892, 9.598], [0.658, 10.744, 1.557], [10.934, 1.856, 6.823], [2.768, 9.728, 0.527], [5.32, 5.069, 10.622]], "O": [[10.402, 10.29, 2.138], [5.011, 5.865, 3.467], [6.174, 1.116, 2.585], [7.206, 1.967, 8.296], [2.514, 5.988, 10.036], [5.013, 3.245, 3.015], [8.653, 4.246, 9.669], [5.032, 8.497, 8.501], [4.756, 2.533, 7.67], [9.594, 10.143, 10.477], [2.99, 6.874, 1.471], [3.313, 10.509, 8.126], [0.098, 2.846, 10.31], [0.866, 6.367, 2.797], [4.321, 9.069, 6.048], [8.92, 3.092, 1.355], [7.7, 6.036, 6.17], [5.253, 1.057, 9.817], [1.656, 9.826, 1.341], [4.459, 2.132, 1.159], [9.058, 7.848, 4.486], [5.731, 10.875, 7.465], [0.84, 1.11, 1.233], [5.817, 3.928, 10.124], [2.877, 4.416, 3.095], [4.693, 5.022, 0.93], [0.693, 7.53, 0.188], [8.106, 0.881, 5.845], [10.13, 5.214, 5.577], [3.801, 5.452, 7.848], [10.3, 10.514, 4.839], [5.732, 7.872, 1.508], [9.866, 1.49, 7.669], [4.392, 4.134, 5.461], [0.73, 10.692, 9.422], [0.084, 3.408, 3.06], [9.492, 8.033, 1.862], [7.14, 6.96, 8.235], [10.602, 7.208, 6.771], [1.195, 1.293, 6.952], [1.893, 7.452, 8.035], [7.284, 9.667, 1.374], [1.228, 4.978, 7.783], [5.378, 6.324, 10.083], [10.664, 2.712, 5.757], [1.792, 6.297, 5.188], [8.374, 3.389, 6.604], [6.871, 8.418, 10.393], [10.643, 5.112, 0.995], [8.678, 3.805, 4.014], [8.083, 10.183, 3.734], [1.025, 9.567, 6.849], [9.253, 1.48, 3.426], [2.953, 8.686, 10.623], [0.682, 8.57, 4.081], [2.646, 1.729, 10.266], [2.608, 10.455, 4.625], [2.009, 3.509, 1.026], [3.167, 8.009, 3.834], [6.398, 4.744, 7.668], [3.786, 10.651, 0.619], [10.466, 8.734, 8.826], [5.093, 9.797, 3.635]], "Si": [[1.311, 2.248, 0.162], [5.596, 1.33, 8.255], [6.062, 7.545, 9.281], [4.324, 4.519, 3.956], [2.26, 7.25, 0.091], [9.437, 3.763, 5.429], [1.706, 7.276, 3.924], [8.392, 1.851, 7.113], [3.828, 9.377, 4.513], [4.557, 9.697, 7.517], [9.489, 2.968, 2.833], [2.395, 5.905, 8.427], [8.923, 0.383, 4.514], [4.029, 1.108, 10.839], [0.523, 8.236, 7.686]]}}, "run_times": ["melt and quench on the learned potential PET-MAD-S 1.6 (with VASP's single points, to correct its pressure), 6 runs (100 to 103 atoms): 8,913 to 9,529 s each on 4 vCPUs (AMD EPYC).", "r²SCAN+rVV10 relaxation in VASP, 6 runs (100 to 103 atoms): 268 to 798 s each on 16 vCPUs (AMD EPYC).", "r²SCAN response to a field in VASP, 4 runs (100 to 103 atoms): 903 to 1,424 s each on 16 vCPUs (AMD EPYC).", "r²SCAN+rVV10 force constants in VASP, 4 runs (100 to 103 atoms): 553 to 749 s each on 16 vCPUs (AMD EPYC).", "r²SCAN+rVV10 elastic constants in VASP, 6 runs (100 to 103 atoms): 1,011 to 1,334 s each on 16 vCPUs (AMD EPYC).", "HSE06 levels in VASP, 4 runs (100 to 103 atoms): 108 to 148 s each on 16 vCPUs (AMD EPYC).", "r²SCAN optical spectrum in VASP, 4 runs (100 to 103 atoms): 651 to 762 s each on 16 vCPUs (AMD EPYC).", "r²SCAN response to a field in VASP (again, by damped steps, as the Born charges had missed their sum rule), 2 runs (103 atoms): 1,903 to 2,141 s each on 16 vCPUs (AMD EPYC)."]}